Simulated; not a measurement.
{"fragment": "Mo(N(CH3)2)4", "formula": "MoC8H24N4", "face": "Mo(111)", "about": "Part of a network of reactions for the thermal atomic layer deposition of Mo on itself. The slab was cut from the crystal at rev-vdW-DF2's lattice (a = 3.149 Å), and is 9.7 Å thick, with its lowest 50% of atoms held. In rev-vdW-DF2 its surface energy is 8% above that of the lowest face that was tried, (110). In rev-vdW-DF2's tests of this slab with Cl, CO and an adatom, a finer k-mesh than the energies' moved an energy of adsorption by up to 0.03 eV (1.5%), a wider cell (where the site was the same) by 0.010 eV (0.6%), and more held layers by 0.06 eV (3.7%), where the percentages are of those energies' mean size.", "method": "Plane-wave PAW DFT. rev-vdW-DF2 made the structures and vibrations, from starts that learned potentials proposed, and r²SCAN+rVV10, optB88-vdW and RPBE are single points on those structures. optB88-vdW is close kin to rev-vdW-DF2, so their agreement shows little, and RPBE has no dispersion, so it binds large fragments too weakly. A star marks what is adsorbed. Each fragment is alone in its cell on a clean face, where a film that grows is crowded and rough. Energies are electronic, with no zero-point energy unless they say so. The slab is Mo108, with its lowest 54 atoms held, in a cell of 1.55 nm² by 27.5 Å, with a dipole correction. Its k-mesh is 2×2 shifted for structures and 2×2 shifted for energies, which are extrapolated from a Gaussian smearing of 0.2 eV. Each energy had a search for lower electronic states. rev-vdW-DF2's also tested for a magnet, and the other methods have spin only where it found one. Free molecules and solids were relaxed in rev-vdW-DF2 too, in cells and meshes of their own, and each method has one cutoff for them and the slab. Atoms count as bonded within 1.22 times the sum of their covalent radii plus 0.1 Å, and hollows of different stacking aren't told apart. Wavenumbers are with the slab held still, so by the reduced mass the stretch of a bond to one of its atoms is too low, by up to about half where that atom is much the lighter.", "search": "The learned potential PET-MAD relaxed 112 starts, which were made by bringing the free molecule down onto the face, and as that could put its centre on the slab, 72 more that were docked. It then tried 96 changes to the lowest. Another learned potential relaxed 144 more starts. DFT relaxed 4 of the proposed structures.", "known_errors": ["Against 9 binding energies of H, O and small molecules on Ru, Rh and Ir, derived from measurements, the mean absolute error was 0.33 eV (29% of the mean size) in rev-vdW-DF2, 0.49 (43%) in r²SCAN+rVV10, 0.33 (29%) in optB88-vdW and 0.29 (25%) in RPBE. In rev-vdW-DF2, all of them were too strong. RPBE's error is mostly that of NH₃ and two alkanes, which it binds too weakly or not at all. In rev-vdW-DF2, 7 differences between them of over 0.2 eV (0.61 on average) were 25% off, and 100% had the right sign. So rev-vdW-DF2 missed our pass mark (0.2 eV and 25%, with differences under 50% off and 85% right in sign). Trends between faces are barely tested. No measured case had a halogen, a precursor or a large ligand, or was on Mo or a compound.", "In all 26 whole reactions that were checked against tabulated enthalpies (of metal halides, carbonyls and RuO₄), all four methods put the way from the gaseous precursor to the film too far uphill, by a mean 1.6 to 1.9 eV a molecule (47% to 57% of the mean size). Their spread doesn't show this error, and how it's shared among the steps is unknown.", "A random 75 early fragments were searched again, about three times as hard and from another seed. In rev-vdW-DF2 that found a state over 0.1 eV lower (3% of a mean formation energy) in 6 of them, by at most 0.8 eV. The larger ones among them had had about 50 to 65 starts on PET-MAD, where later ones have 112."], "first_starts_that_became_something_else_on_PET-MAD": {"Mo(N(CH3)2)3* + N(CH3)2*": 9}, "adsorption_energy_eV": {"reaction": "Mo(N(CH3)2)4(g) → Mo(N(CH3)2)4*", "rev-vdW-DF2": -3.58, "r²SCAN+rVV10": -4.0, "optB88-vdW": -3.58, "RPBE": -0.41, "range": "3.59 eV, 124% of their mean size (0.42 eV without RPBE)", "signs": "agree"}, "formation_energy_eV": {"reaction": "Mo(solid) + 8 CH4(g) + 4 NH3(g) → Mo(N(CH3)2)4* + 10 H2(g)", "rev-vdW-DF2": 5.62, "r²SCAN+rVV10": 6.24, "optB88-vdW": 5.26, "RPBE": 10.52, "range": "5.26 eV, 76% of their mean size (0.98 eV without RPBE)", "signs": "agree"}, "desorption": {"about": "Whole, by detailed balance with an ideal gas, assuming that every collision sticks with no barrier, on 15 sites a nm². It may react sooner. The adsorbate's atoms vibrate harmonically on a rigid slab, with imaginary modes and those under 50 cm⁻¹ raised to that, which understates the entropy of what is loosely bound.", "°C": [200, 300, 400], "rev-vdW-DF2_zero_point_change_on_adsorbing_eV": 0.07, "free_energy_of_adsorption_at_10_Pa_eV": {"rev-vdW-DF2": [-1.85, -1.49, -1.14], "r²SCAN+rVV10": [-2.27, -1.91, -1.56], "optB88-vdW": [-1.84, -1.49, -1.14]}, "log10_rate_constant_per_s": {"rev-vdW-DF2": [-16.0, -9.5, -5.0], "r²SCAN+rVV10": [-20.4, -13.2, -8.1], "optB88-vdW": [-16.0, -9.5, -4.9], "range": [4.4, 3.7, 3.2]}, "unbound_at_this_structure_or_too_weakly_bound_for_a_rate_in": ["RPBE"]}, "in_rev-vdW-DF2": {"bonded": "Mo to 5 Mo; N to 1 Mo (×3); C to 1 Mo; H to 1 Mo", "bonds_to_the_slab_Å": {"Mo1–Mo(s)": [2.83, 2.87, 3.18, 3.25, 3.3], "N6–Mo(s)": [2.1], "C7–Mo(s)": [2.49], "H9–Mo(s)": [2.05], "N15–Mo(s)": [2.09], "N33–Mo(s)": [2.09]}, "own_bonds_Å": {"Mo1–N6": 2.23, "C2–N6": 1.47, "N6–C7": 1.48, "C7–H9": 1.15, "Mo1–N15": 2.33, "C11–N15": 1.47, "N15–C16": 1.48, "Mo1–N24": 2.1, "C20–N24": 1.45, "N24–C25": 1.46, "Mo1–N33": 2.27, "C29–N33": 1.47, "N33–C34": 1.48}, "bader_charge_e": -0.76, "bader_charges_e": {"Mo1": 1.17, "C2": 0.31, "N6": -1.09, "C7": 0.24, "C11": 0.3, "N15": -1.07, "C16": 0.29, "C20": 0.34, "N24": -1.0, "C25": 0.34, "C29": 0.31, "N33": -1.07, "C34": 0.26}, "work_function_eV": {"clean": 4.27, "with_it": 3.48}, "d_band_centre_of_the_bonded_atoms_when_clean_eV": -0.15, "largest_move_of_a_slab_atom_Å": 0.18, "wavenumbers_cm-1": "42 43 56 65 91 102 109 125 142 146 162 171 185 189 195 214 221 233 236 239 254 261 266 275 281 290 297 302 313 342 389 416 438 453 461 501 515 525 553 843 863 868 926 985 997 1005 1016 1042 1052 1057 1075 1079 1090 1094 1099 1106 1108 1110 1116 1151 1166 1175 1197 1315 1352 1364 1372 1374 1380 1381 1388 1389 1393 1402 1406 1408 1411 1418 1422 1424 1430 1437 1447 1451 1458 1471 1561 2421 2785 2807 2829 2837 2845 2857 2862 2869 2889 2917 2921 2923 2924 2937 2943 2957 2972 2979 2992 3003 3004 3146 3155", "poses_and_their_eV_above_it_on_the_structures_mesh": [["Mo to 5 Mo; N to 1 Mo (×3); C to 1 Mo; H to 1 Mo", 0.0], ["Mo to 4 Mo; N to 1 Mo (×3); C to 1 Mo (×3); H to 1 Mo (×2)", 0.04], ["Mo to 4 Mo; N to 1 Mo (×3); C to 1 Mo (×2); H to 1 Mo", 0.06]], "structure_Å": "Mo1 0.00 0.00 1.70; C2 -1.23 2.86 2.57; H3 -0.72 2.80 3.55; H4 -2.13 3.50 2.65; H5 -0.53 3.35 1.86; N6 -1.58 1.54 2.03; C7 -2.88 1.02 2.50; H8 -3.44 1.77 3.09; H9 -3.58 0.75 1.63; H10 -2.80 0.07 3.05; C11 1.32 -3.12 2.65; H12 1.47 -3.08 3.74; H13 1.11 -4.18 2.38; H14 2.25 -2.86 2.13; N15 0.21 -2.27 2.20; C16 -0.99 -2.68 2.96; H17 -0.86 -2.48 4.04; H18 -1.88 -2.15 2.61; H19 -1.17 -3.77 2.83; C20 0.91 -0.59 4.59; H21 1.50 0.14 5.18; H22 1.60 -1.16 3.97; H23 0.47 -1.29 5.34; N24 -0.12 0.07 3.80; C25 -0.98 0.69 4.80; H26 -0.39 1.33 5.49; H27 -1.78 1.30 4.40; H28 -1.45 -0.09 5.44; C29 3.29 -0.15 2.51; H30 3.34 -0.30 3.61; H31 4.22 0.34 2.17; H32 3.24 -1.14 2.02; N33 2.13 0.66 2.11; C34 2.17 1.96 2.80; H35 1.74 2.76 2.15; H36 3.21 2.25 3.03; H37 1.56 1.95 3.72; Mo(s) -0.19 0.15 -1.54; Mo(s) 1.97 -1.12 -0.69; Mo(s) -2.38 1.36 0.09; Mo(s) -0.20 -2.36 0.15; Mo(s) 1.96 1.42 0.16"}, "run_times": ["a search for a fragment's poses with the learned potential PET-MAD (145 atoms): 3,630 s on 16 vCPUs (AMD EPYC).", "relaxations with a learned potential, and not DFT (145 atoms): 46 s on one shared H100.", "rev-vdW-DF2 relaxation of a slab, 5 runs (108 to 145 atoms): 110 to 1,362 s each on 16 vCPUs (AMD EPYC, Intel Xeon).", "rev-vdW-DF2 single point on a slab, with a search for lower electronic states, 4 runs (108 to 145 atoms): 54 to 2,822 s each on 16 vCPUs (AMD EPYC, Intel Xeon).", "r²SCAN+rVV10 single point on a slab, with a search for lower electronic states, 2 runs (108 to 145 atoms): 330 to 738 s each on 16 vCPUs (Intel Xeon).", "optB88-vdW single point on a slab, with a search for lower electronic states, 2 runs (108 to 145 atoms): 64 to 146 s each on 16 vCPUs (AMD EPYC, Intel Xeon).", "RPBE single point on a slab, with a search for lower electronic states, 2 runs (108 to 145 atoms): 70 to 202 s each on 16 vCPUs (AMD EPYC, Intel Xeon).", "rev-vdW-DF2 force constants of an adsorbate by finite differences in the DFT code, 7 runs (145 atoms): 1,039 to 6,028 s each on 16 vCPUs (AMD EPYC, Intel Xeon)."]}